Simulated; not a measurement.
{"material": "GaN with Li on 8.33% of the cation sites and Zr on 16.7% of the cation sites, stress-free", "series": ["GaN with 4 Li on cation sites and 8 X on cation sites, in a cell of 48 formula units, stress-free: the element X changes", "GaN with n Li on cation sites and 2n Zr on cation sites, in a cell of 48 formula units, stress-free: the number n changes"], "method": "Plane-wave PAW DFT in our DFT code, with static nuclei, in a neutral periodic cell of 48 formula units, Ga36Zr8Li4N48. Structures were searched with the learned potential PET-MAD, which also proposed the steps, and relaxed on r²SCAN+rVV10's forces at the k-point (¼, ¼, ¼). Values in r²SCAN, PBEsol and LDA are each relaxed again in that functional, on its own lattice, and HSE06's are single points on the r²SCAN+rVV10 structures. Energies, gaps and charges are taken on four k-points that include Γ, after a search for lower electronic states, which also tries spin in the main method, and in the others if the gap is narrow. A gap is between the last filled and the first empty level there, a defect's included. The smooth cutoff is centred at 570 eV, or 510 eV in HSE06. The cell's size and c/a are free, and it keeps its hexagonal or cubic shape. The cations are in one fixed quasi-random arrangement. Coordinations are Hoppe's effective ones, with their weighted bond lengths. The layered structure is the wurtzite's own cell, relaxed with each column's mean buckling held at zero, so it needn't be a minimum. Rock salt and zinc blende have a quasi-random arrangement of their own. Two cells' levels are lined up by the mean electrostatic potential at their N atoms. There is no vibrational, surface or interface energy.", "known_errors": ["The checks against measurements give mean differences, for r²SCAN+rVV10 unless another method is named. Our marks were set beforehand. A value's is in brackets, and changes between compositions or stresses have to be within 50% of their size, with 80% going the right way.", "The lattice constant a, against AlScN and GaScN films: 0.8% off on 13 values (mark 1%); the changes are 31% off; 9 of 9 go the right way. This met our marks.", "The ratio c/a, against AlScN, AlBN, GaScN and ZnMgO films: 0.9% off on 20 values (mark 1.5%); the changes are 33% off; 12 of 12 go the right way. This met our marks.", "The HSE06 gap, against AlScN, AlBN, AlYN and ZnMgO films: 12% off on 13 values (mark 10%); the changes are 39% off; 7 of 8 go the right way. This missed our marks.", "The dopant's share past which rock salt is lower than wurtzite, against where it first appears in films: 33% off on 4 values (mark 25%). This missed our marks. It's 49% against 35 to 40% in AlScN, 37% against 58% in ZnMgO, and 19% against 30% in AlCrN.", "Other dopants weren't checked, nor the effects of vacancies or strain.", "VASP's r²SCAN+rVV10 differs by 1% on 7 energies (of 339 meV per formula unit on average).", "In undoped crystals, on 33 energies (of 350 meV per formula unit on average), the differences from the RPA are 3% for r²SCAN+rVV10, 5% for r²SCAN, 9% for PBEsol, 6% for LDA and 4% for HSE06.", "A doped cell's stress-free phases are searched twice, the second time harder. So a lower form may remain.", "Another quasi-random arrangement of the dopants changed 36 energies between phases by 5% on average, and 27 meV per formula unit at most."], "energy_over_the_wurtzite_phase_meV_per_formula_unit": {"layered hexagonal (held flat)": {"r²SCAN+rVV10": 261.3, "r²SCAN": 269.8, "PBEsol": 240.5, "LDA": 246.8, "HSE06": 262.8, "methods_agree_on_the_sign": "yes"}, "rock salt": {"r²SCAN+rVV10": 470.1, "r²SCAN": 521.7, "PBEsol": 435.8, "LDA": 437.9, "HSE06": 521.6, "methods_agree_on_the_sign": "yes"}, "zinc blende": {"r²SCAN+rVV10": 79.8, "r²SCAN": 79.4, "PBEsol": 73.1, "LDA": 74.7, "HSE06": 86.3, "methods_agree_on_the_sign": "yes"}}, "lowest_of_these": {"r²SCAN+rVV10": "wurtzite", "r²SCAN": "wurtzite", "PBEsol": "wurtzite", "LDA": "wurtzite", "HSE06": "wurtzite"}, "changes": {"from": "GaN, stress-free", "the layered hexagonal (held flat) phase's energy over the wurtzite phase's, in meV per formula unit": {"r²SCAN+rVV10": -228.9, "r²SCAN": -225.6, "PBEsol": -227.6, "LDA": -240.2, "HSE06": -226.9, "methods_agree_on_the_sign": "yes"}, "the rock salt phase's energy over the wurtzite phase's, in meV per formula unit": {"r²SCAN+rVV10": -421.2, "r²SCAN": -425.4, "PBEsol": -424.7, "LDA": -442.7, "HSE06": -433.5, "methods_agree_on_the_sign": "yes"}, "the zinc blende phase's energy over the wurtzite phase's, in meV per formula unit": {"r²SCAN+rVV10": 66.1, "r²SCAN": 65.4, "PBEsol": 61.5, "LDA": 63.9, "HSE06": 67.4, "methods_agree_on_the_sign": "yes"}, "the wurtzite phase's gap, in eV": {"r²SCAN+rVV10": -0.77, "r²SCAN": -0.76, "PBEsol": -0.69, "LDA": -0.81, "HSE06": -0.89, "methods_agree_on_the_sign": "yes"}, "the wurtzite phase's last filled and first empty levels, in eV": {"HSE06": [0.64, -0.25]}}, "phases": {"wurtzite": {"search": "PET-MAD relaxed 51 starts, of which 51 kept this phase, and r²SCAN+rVV10 refined 2.", "r²SCAN+rVV10": {"a_A": 3.266, "c_A": 5.178, "c_over_a": 1.586, "mean_u": 0.3833, "least_and_most_buckling_of_a_column_A": [0.47, 0.72], "volume_per_cation_site_A3": 23.91, "by_element": {"Ga": {"coordination": 3.9, "bond_A": 1.951, "bader_charge_e": 1.65}, "Zr": {"coordination": 4.0, "bond_A": 2.063, "bader_charge_e": 2.3}, "Li": {"coordination": 3.9, "bond_A": 2.069, "bader_charge_e": 0.88}, "N": {"coordination": 3.9, "bond_A": 1.975, "bader_charge_e": -1.69}}}, "r²SCAN": {"a_A": 3.273, "c_A": 5.194}, "PBEsol": {"a_A": 3.268, "c_A": 5.183}, "LDA": {"a_A": 3.239, "c_A": 5.133}, "gap_eV": {"r²SCAN+rVV10": 1.6, "r²SCAN": 1.6, "PBEsol": 1.2, "LDA": 1.32, "HSE06": 2.37}}, "layered hexagonal (held flat)": {"r²SCAN+rVV10": {"a_A": 3.401, "c_A": 4.625, "c_over_a": 1.36, "mean_u": 0.5, "least_and_most_buckling_of_a_column_A": [0.0, 0.0], "volume_per_cation_site_A3": 23.17, "by_element": {"Ga": {"coordination": 3.8, "bond_A": 1.969, "bader_charge_e": 1.68}, "Zr": {"coordination": 4.5, "bond_A": 2.103, "bader_charge_e": 2.33}, "Li": {"coordination": 4.2, "bond_A": 2.112, "bader_charge_e": 0.88}, "N": {"coordination": 3.9, "bond_A": 2.0, "bader_charge_e": -1.72}}}, "r²SCAN": {"a_A": 3.403, "c_A": 4.661}, "PBEsol": {"a_A": 3.407, "c_A": 4.619}, "LDA": {"a_A": 3.378, "c_A": 4.574}, "gap_eV": {"r²SCAN+rVV10": 1.36, "r²SCAN": 1.32, "PBEsol": 1.02, "LDA": 1.13, "HSE06": 2.06}, "last_filled_and_first_empty_levels'_shifts_from_the_wurtzite_phase_eV": {"HSE06": [0.28, -0.03]}}, "rock salt": {"search": "PET-MAD relaxed 51 starts, of which 51 kept this phase, and r²SCAN+rVV10 refined 3.", "r²SCAN+rVV10": {"a_A": 4.307, "volume_per_cation_site_A3": 19.98, "by_element": {"Ga": {"coordination": 5.6, "bond_A": 2.108, "bader_charge_e": 1.71}, "Li": {"coordination": 5.7, "bond_A": 2.237, "bader_charge_e": 0.89}, "Zr": {"coordination": 5.8, "bond_A": 2.182, "bader_charge_e": 2.39}, "N": {"coordination": 5.6, "bond_A": 2.131, "bader_charge_e": -1.75}}}, "r²SCAN": {"a_A": 4.322}, "PBEsol": {"a_A": 4.314}, "LDA": {"a_A": 4.277}, "gap_eV": {"r²SCAN+rVV10": 2.02, "r²SCAN": 2.17, "PBEsol": 1.65, "LDA": 1.7, "HSE06": 2.74}, "last_filled_and_first_empty_levels'_shifts_from_the_wurtzite_phase_eV": {"HSE06": [-0.53, -0.16]}}, "zinc blende": {"search": "PET-MAD relaxed 51 starts, of which 51 kept this phase, and r²SCAN+rVV10 refined 2.", "r²SCAN+rVV10": {"a_A": 4.58, "volume_per_cation_site_A3": 24.02, "by_element": {"Ga": {"coordination": 3.9, "bond_A": 1.951, "bader_charge_e": 1.63}, "Li": {"coordination": 3.7, "bond_A": 2.046, "bader_charge_e": 0.88}, "Zr": {"coordination": 3.9, "bond_A": 2.057, "bader_charge_e": 2.27}, "N": {"coordination": 3.9, "bond_A": 1.976, "bader_charge_e": -1.67}}}, "r²SCAN": {"a_A": 4.591}, "PBEsol": {"a_A": 4.584}, "LDA": {"a_A": 4.542}, "gap_eV": {"r²SCAN+rVV10": 1.08, "r²SCAN": 1.09, "PBEsol": 0.7, "LDA": 0.81, "HSE06": 1.81}, "last_filled_and_first_empty_levels'_shifts_from_the_wurtzite_phase_eV": {"HSE06": [0.32, -0.24]}}}, "r²SCAN+rVV10_structure_of_the_wurtzite_phase": {"cell_A": [[9.797, 0.0, 0.0], [0.0, 11.313, 0.0], [0.0, 0.0, 10.356]], "fractional_positions": {"Ga": "0.9989 0.0028 0.0036; 0.1605 0.2530 0.0003; 0.0007 0.1620 0.2538; 0.1627 0.4131 0.2468; 0.9932 0.0009 0.5018; 0.1580 0.2541 0.5089; 0.0023 0.1687 0.7501; 0.1621 0.4150 0.7484; 0.0006 0.4961 0.9953; 0.0034 0.6737 0.2513; 0.1594 0.9113 0.2531; 0.9954 0.5024 0.5049; 0.1625 0.7498 0.5119; 0.9948 0.6667 0.7454; 0.1622 0.9176 0.7421; 0.3285 0.1742 0.2562; 0.5022 0.4165 0.2537; 0.5051 0.2506 0.5072; 0.3298 0.5025 0.0164; 0.5014 0.7380 0.0088; 0.5067 0.9069 0.2542; 0.5077 0.7465 0.5029; 0.4990 0.9079 0.7416; 0.8399 0.2495 0.0008; 0.6687 0.1620 0.2591; 0.6737 0.9975 0.5048; 0.8350 0.2489 0.5059; 0.6728 0.1649 0.7439; 0.8364 0.4165 0.7513; 0.6687 0.5072 0.0000; 0.8342 0.7414 0.0092; 0.8366 0.9093 0.2535; 0.6740 0.5090 0.5016; 0.8300 0.7471 0.4972; 0.6702 0.6747 0.7489; 0.8406 0.9129 0.7451", "Zr": "0.1663 0.7433 0.9863; 0.3318 0.9991 0.0067; 0.5024 0.2543 0.9978; 0.3330 0.0001 0.4938; 0.4948 0.4257 0.7381; 0.3269 0.5084 0.4724; 0.6747 0.9893 0.9959; 0.8331 0.4201 0.2476", "Li": "0.3276 0.1671 0.7450; 0.3374 0.6788 0.2456; 0.3332 0.6696 0.7405; 0.6612 0.6731 0.2501", "N": "0.9989 0.0010 0.1914; 0.1608 0.2479 0.1904; 0.9975 0.1655 0.4415; 0.1461 0.4127 0.4344; 0.9980 0.0048 0.6898; 0.1556 0.2544 0.6917; 0.9993 0.1664 0.9413; 0.1679 0.4166 0.9416; 0.0084 0.5061 0.1837; 0.1583 0.7572 0.1819; 0.0001 0.6652 0.4416; 0.1523 0.9141 0.4415; 0.9973 0.5006 0.6923; 0.1532 0.7546 0.6994; 0.9876 0.6551 0.9349; 0.1589 0.9251 0.9347; 0.3306 0.0045 0.2116; 0.5027 0.2453 0.1996; 0.3316 0.1827 0.4448; 0.5143 0.4150 0.4468; 0.3331 0.9897 0.6883; 0.5122 0.2499 0.6960; 0.3272 0.1710 0.9525; 0.4980 0.4274 0.9417; 0.3326 0.4862 0.2050; 0.5013 0.7601 0.1843; 0.3310 0.6844 0.4489; 0.5134 0.9161 0.4423; 0.3172 0.4924 0.6702; 0.5111 0.7501 0.6885; 0.3415 0.6564 0.9459; 0.4989 0.9100 0.9329; 0.6707 0.0012 0.1952; 0.8335 0.2411 0.1906; 0.6692 0.1650 0.4469; 0.8323 0.4152 0.4479; 0.6712 0.9986 0.6964; 0.8350 0.2508 0.6935; 0.6782 0.1655 0.9379; 0.8322 0.4135 0.9441; 0.6594 0.4900 0.1830; 0.8420 0.7518 0.1912; 0.6692 0.6660 0.4442; 0.8339 0.9158 0.4418; 0.6793 0.5067 0.6922; 0.8353 0.7519 0.6876; 0.6707 0.6677 0.9389; 0.8490 0.9066 0.9362"}}, "run_times": ["one phase's search with PET-MAD, and its r²SCAN+rVV10 relaxations in our DFT code, 6 runs (96 atoms): 180 to 348 s each on 4 vCPUs (AMD EPYC).", "one route's r²SCAN+rVV10 relaxations and elastic bands in our DFT code, with starts and steps from PET-MAD (96 atoms): 862 s on 4 vCPUs (AMD EPYC).", "r²SCAN+rVV10 single points in our DFT code, with a search for lower electronic states and Bader charges (96 atoms): 339 s on 16 vCPUs (AMD EPYC).", "the phases, bands and saddle relaxed again in r²SCAN, in our DFT code, with steps from PET-MAD (96 atoms): 641 s on 8 vCPUs (AMD EPYC 9755).", "r²SCAN single points in our DFT code, with a search for lower electronic states (96 atoms): 409 s on 8 vCPUs (AMD EPYC 9755).", "the phases, bands and saddle relaxed again in PBEsol, in our DFT code, with steps from PET-MAD (96 atoms): 509 s on 8 vCPUs (AMD EPYC 9755).", "PBEsol single points in our DFT code, with a search for lower electronic states (96 atoms): 105 s on 8 vCPUs (AMD EPYC 9755).", "the phases, bands and saddle relaxed again in LDA, in our DFT code, with steps from PET-MAD (96 atoms): 489 s on 8 vCPUs (AMD EPYC 9755).", "LDA single points in our DFT code, with a search for lower electronic states (96 atoms): 104 s on 8 vCPUs (AMD EPYC 9755).", "HSE06 single points in our DFT code, with a search for lower electronic states (96 atoms): 102 s on one H100."]}